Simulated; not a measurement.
{"formula": "BiSc4Te3", "space_group": "Cmmm", "property": "Bader charges", "method": {"name": "r²SCAN+rVV10, with Bader's analysis of the density", "program": "our DFT code", "known_error": "In our tests on over 100 crystals, our DFT code's and VASP's mean charges of an element differed by 0.01 e in the median, and by about 0.3 e at most, in perchlorates, where our DFT code's match a calculation with all the electrons."}, "notes": ["A Bader charge is not an oxidation state: in a salt it's usually smaller, and in an alloy it also counts how the atoms share the space.", "Our own script averages the atoms' charges, and gives any maximum of the density on a bond between two like atoms of a non-metal or metalloid to those atoms.", "Electrons between the atoms, as in an electride, count as an atom's unless the density has a maximum there.", "The values leave out spin–orbit coupling."], "values": {"mean_charges_e": {"Bi": -1.62, "Sc": 1.52, "Te": -1.49}, "mean_basin_volumes_Å3": {"Bi": 39.6, "Sc": 12.6, "Te": 38.1}}, "structure": {"cell": {"a": 8.338, "b": 11.785, "c": 4.16}, "sites": [["Bi", "2a", 0, 0, 0], ["Sc", "4h", 0.2503, 0, 0.5], ["Sc", "4i", 0, 0.2506, 0], ["Te", "2b", 0.5, 0, 0], ["Te", "4f", 0.25, 0.25, 0.5]], "relaxed_in": "r²SCAN+rVV10", "starting_structure": "a calculated one from the Alexandria database"}, "ground_state": {"method": "r²SCAN+rVV10", "program": "our DFT code", "energy_above_hull_meV_per_atom": 57, "magnetic_order": "none"}, "run_times": {"this_property": ["Our DFT code, r²SCAN+rVV10 single point with Bader charges (8 atoms, 432 k-points): 40 s on 4 vCPUs (AMD EPYC)."]}}